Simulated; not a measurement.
{"material": "amorphous Ti₅₁Zr₄₉ oxide", "family": "optical oxide films and glasses", "design": {"base": "Ti", "second": "Zr", "second_percent": 49, "third": null, "third_percent": 0, "fourth": null, "fourth_percent": 0}, "nominal_atomic_percent": {"O": 66.67, "Ti": 17.0, "Zr": 16.33}, "method": "One cell of this glass, which learned potentials quenched from the melt and DFT then relaxed. One cell's values scatter about the glass's. Springs kept the hot anions from pairing. So fast a quench leaves more disorder than a real glass has, and the composition may really crystallise or unmix. VASP then calculated the cells in r²SCAN+rVV10 at one k-point, without spin. A cell counts as relaxed if no force is over 0.15 eV/Å. A learned potential proposes how the ions follow a strain or a field, and directions in which it slides are pinned. That can leave one cell's modulus a fifth too high. The moduli are Voigt's averages, an upper bound. Neighbours are counted within 1.32 times the cation's usual distance to its three nearest anions, and their means are over the cations. The mean bond length averages each kind of bond's median. The formation energy is from the elements' crystals and molecules, whose runs had their own cutoff and k-meshes, with no correction. The electrons' responses are plain r²SCAN's. The spectrum is of independent electrons on a finer mesh, with the empty bands raised by HSE06's shift. Tauc's line is fitted where α is 30,000 to 200,000 per cm, and no gap is given where it ends well below the cells' lowest transitions. The index is at 633 nm, from ε∞ in a finite field, with that spectrum's dispersion.", "check_against_measurements": {"summary": "Against measurements on dense films and bulk glasses of oxides and oxynitrides, this method's mean error, and its root-mean-square error in a change, were: density 1% low and 5% (45 cases); Young's modulus 18% low and 21% (29 cases); index 1% high and 3% (34 cases); dielectric constant κ 3% low and 37% (76 cases); Tauc gap 13% low and 23% (31 cases, and 1 with no value). Over amorphous materials of all sorts, they were 1% high and 2% for 50 bond lengths, and 1% high and 13% for 53 coordination numbers. No formation energy or thermal conductivity was compared.", "properties": {"density": {"bar": "met", "least_change_taken_as_resolved": "12%"}, "Young's modulus": {"bar": "missed, with an error in a change of 21% (23% among films), against a bar of 11% and 64% for predicting no change", "least_change_taken_as_resolved": "26%"}, "refractive index": {"bar": "missed, with an error in a change of 4.1% among films, against a bar of 3.5% and 19% for predicting no change", "least_change_taken_as_resolved": "7%"}, "dielectric constant κ": {"bar": "missed, with an error in a change of 37% (45% among films), against a bar of 15% and 90% for predicting no change", "least_change_taken_as_resolved": "57%"}, "Tauc gap": {"bar": "missed, with an error in a change of 23%, against a bar of 9% and 39% for predicting no change", "least_change_taken_as_resolved": "26%"}, "mean bond length": {"bar": "missed, with an error in a change of 2.7% among films, against a bar of 2% and 22% for predicting no change", "least_change_taken_as_resolved": "4%"}, "mean coordination number": {"bar": "missed, with an error in a change of 13% (15% among films), against a bar of 10% and 69% for predicting no change", "least_change_taken_as_resolved": "17%"}}}, "known_limit": "In the comparison with measurements, five of nine films with much La or Zr had a calculated κ of 1.6 to 1.8 times the measured one, though two of LaLuO₃ had a third too little. So a rise in κ that comes from adding either may not be real.", "atoms_in_the_cell": {"O": 66, "Ti": 17, "Zr": 16}, "density_g_per_cm3": 4.842, "youngs_modulus_gpa": 156.887, "mean_coordination": 6.273, "mean_bond_length_angstrom": 2.063, "formation_energy_ev_per_atom": -3.48, "static_dielectric_constant": 32.064, "refractive_index": 2.346, "tauc_gap_ev": 4.107, "bulk_modulus_gpa": 138.424, "shear_modulus_gpa": 59.83, "electronic_dielectric_constant": 5.229, "hse06_gap_between_levels_at_gamma_ev": 4.119, "failures": [], "structure_from_the_learned_potential": {"cubic_cell_side_angstrom": 10.457, "positions_angstrom": {"O": [[5.551, 2.712, 5.342], [7.627, 9.393, 1.716], [8.197, 8.401, 8.375], [9.728, 5.533, 0.299], [1.665, 7.156, 9.571], [6.904, 7.412, 4.542], [7.727, 4.922, 9.445], [3.886, 10.295, 0.284], [3.869, 8.256, 6.312], [5.347, 0.831, 2.664], [2.629, 3.227, 5.954], [7.559, 4.969, 5.016], [7.345, 7.23, 0.223], [4.909, 0.035, 5.242], [1.936, 2.264, 8.463], [2.544, 8.269, 1.239], [5.974, 9.422, 7.455], [8.647, 0.437, 9.51], [4.031, 8.129, 9.14], [1.921, 10.371, 2.597], [7.348, 0.976, 6.547], [2.885, 5.75, 7.408], [2.989, 4.469, 3.274], [1.06, 3.877, 1.42], [9.637, 9.563, 6.506], [5.346, 3.367, 2.918], [5.755, 3.874, 0.393], [4.396, 5.571, 5.091], [8.987, 7.243, 6.125], [0.014, 0.469, 4.426], [7.961, 3.718, 1.698], [7.745, 9.846, 4.368], [6.44, 7.121, 6.98], [6.427, 9.49, 9.982], [9.658, 4.583, 3.398], [6.983, 2.711, 8.409], [0.318, 1.655, 6.742], [2.678, 10.209, 8.216], [3.08, 5.469, 0.273], [5.578, 6.102, 2.009], [9.951, 6.307, 8.332], [0.926, 5.866, 4.771], [8.359, 6.579, 2.465], [3.154, 1.81, 3.802], [2.26, 0.006, 5.521], [9.204, 4.059, 7.079], [4.062, 3.554, 8.693], [7.704, 1.437, 2.599], [2.398, 8.237, 4.02], [1.184, 4.572, 9.061], [10.152, 8.42, 3.895], [10.223, 9.025, 1.365], [4.938, 8.898, 2.46], [3.34, 2.592, 0.941], [9.825, 2.78, 9.398], [1.492, 0.776, 10.418], [6.019, 1.383, 0.191], [0.787, 2.811, 3.757], [0.133, 9.242, 9.102], [4.784, 1.029, 8.11], [10.047, 1.46, 1.976], [1.19, 7.957, 6.558], [8.314, 2.453, 4.625], [1.05, 6.329, 2.135], [6.13, 4.614, 7.083], [5.205, 5.94, 9.201]], "Ti": [[0.565, 9.338, 5.333], [1.103, 4.762, 3.296], [1.29, 8.182, 2.401], [4.102, 9.935, 6.96], [5.491, 10.195, 1.072], [8.052, 5.492, 0.825], [10.106, 7.876, 7.68], [4.021, 3.288, 4.53], [9.531, 4.489, 8.775], [9.142, 2.814, 2.994], [1.161, 5.314, 0.313], [1.304, 1.69, 5.3], [6.103, 5.899, 5.686], [5.984, 4.206, 8.946], [2.524, 3.831, 7.775], [3.305, 6.454, 9.098], [6.402, 2.513, 1.639]], "Zr": [[9.063, 6.272, 4.372], [0.135, 1.114, 8.777], [3.6, 10.08, 3.698], [4.302, 4.644, 1.641], [2.155, 9.139, 9.886], [2.708, 6.808, 5.586], [6.158, 7.711, 8.907], [9.263, 10.172, 2.86], [3.476, 1.572, 9.589], [6.746, 0.683, 8.538], [6.6, 7.687, 2.534], [7.54, 3.211, 6.414], [6.597, 1.074, 4.435], [8.692, 9.043, 10.31], [7.622, 8.801, 6.18], [1.709, 1.829, 1.945]]}}, "structure_relaxed_by_dft": {"cubic_cell_side_angstrom": 10.452, "positions_angstrom": {"O": [[5.546, 2.716, 5.351], [7.628, 9.397, 1.712], [8.205, 8.373, 8.382], [9.704, 5.491, 0.297], [1.655, 7.148, 9.56], [6.908, 7.417, 4.536], [7.727, 4.933, 9.412], [3.895, 10.284, 0.278], [3.869, 8.232, 6.311], [5.338, 0.861, 2.66], [2.616, 3.235, 5.961], [7.55, 4.974, 5.021], [7.31, 7.223, 0.249], [4.92, 0.022, 5.24], [1.958, 2.241, 8.455], [2.562, 8.249, 1.245], [5.984, 9.418, 7.455], [8.643, 0.428, 9.491], [4.038, 8.134, 9.148], [1.931, 10.368, 2.59], [7.336, 1.005, 6.547], [2.882, 5.744, 7.409], [2.967, 4.471, 3.282], [1.068, 3.885, 1.409], [9.644, 9.569, 6.535], [5.339, 3.389, 2.929], [5.793, 3.943, 0.425], [4.386, 5.492, 5.111], [8.998, 7.24, 6.128], [0.028, 0.46, 4.42], [7.969, 3.704, 1.703], [7.751, 9.854, 4.376], [6.454, 7.115, 6.974], [6.432, 9.499, 9.976], [9.653, 4.575, 3.412], [6.973, 2.722, 8.42], [0.335, 1.644, 6.728], [2.66, 10.178, 8.197], [3.062, 5.464, 0.249], [5.458, 6.147, 2.079], [9.935, 6.296, 8.353], [0.92, 5.884, 4.742], [8.324, 6.526, 2.455], [3.145, 1.823, 3.829], [2.266, 10.451, 5.515], [9.212, 4.055, 7.047], [4.07, 3.549, 8.709], [7.7, 1.431, 2.595], [2.434, 8.225, 4.002], [1.165, 4.558, 9.037], [10.159, 8.413, 3.902], [10.225, 9.01, 1.374], [4.959, 8.927, 2.441], [3.357, 2.599, 0.948], [9.814, 2.75, 9.369], [1.509, 0.777, 10.422], [5.986, 1.414, 0.189], [0.779, 2.807, 3.744], [0.139, 9.233, 9.113], [4.773, 1.015, 8.1], [10.046, 1.451, 1.982], [1.189, 7.944, 6.55], [8.305, 2.46, 4.624], [1.033, 6.327, 2.109], [6.122, 4.624, 7.089], [5.206, 5.946, 9.194]], "Ti": [[0.559, 9.341, 5.345], [1.09, 4.761, 3.27], [1.302, 8.178, 2.408], [4.106, 9.925, 6.963], [5.507, 10.199, 1.071], [8.013, 5.45, 0.788], [10.111, 7.862, 7.693], [4.029, 3.325, 4.554], [9.531, 4.464, 8.748], [9.142, 2.805, 3.001], [1.136, 5.338, 0.287], [1.322, 1.687, 5.275], [6.099, 5.902, 5.674], [5.953, 4.205, 8.931], [2.514, 3.818, 7.781], [3.311, 6.461, 9.087], [6.391, 2.534, 1.649]], "Zr": [[9.07, 6.28, 4.36], [0.153, 1.087, 8.75], [3.612, 10.097, 3.684], [4.263, 4.649, 1.64], [2.172, 9.137, 9.9], [2.7, 6.794, 5.579], [6.166, 7.712, 8.903], [9.261, 10.169, 2.858], [3.493, 1.568, 9.604], [6.751, 0.7, 8.539], [6.598, 7.672, 2.514], [7.529, 3.219, 6.409], [6.599, 1.075, 4.432], [8.693, 9.04, 10.305], [7.622, 8.786, 6.181], [1.711, 1.834, 1.936]]}}, "run_times": ["melt and quench on the learned potential PET-MAD-S 1.6 (with VASP's single points, to correct its pressure), 4 runs (99 atoms): 5,512 to 8,112 s each on 4 vCPUs (Intel Xeon).", "r²SCAN+rVV10 relaxation in VASP, 6 runs (99 to 102 atoms): 476 to 4,487 s each on 16 vCPUs (AMD EPYC, Intel Xeon).", "r²SCAN response to a field in VASP, 4 runs (99 to 102 atoms): 1,223 to 3,335 s each on 16 vCPUs (AMD EPYC, Intel Xeon).", "r²SCAN+rVV10 force constants in VASP, 4 runs (99 to 102 atoms): 493 to 1,671 s each on 16 vCPUs (AMD EPYC, Intel Xeon).", "r²SCAN+rVV10 elastic constants in VASP, 6 runs (99 to 102 atoms): 979 to 3,210 s each on 16 vCPUs (AMD EPYC, Intel Xeon).", "HSE06 levels in VASP, 4 runs (99 to 102 atoms): 225 to 377 s each on 16 vCPUs (AMD EPYC, Intel Xeon).", "r²SCAN optical spectrum in VASP, 4 runs (99 to 102 atoms): 587 to 719 s each on 16 vCPUs (AMD EPYC, Intel Xeon).", "melt and quench on the learned potential PET-MAD-S 1.6, 2 runs (102 atoms): 3,534 to 3,913 s each on 4 vCPUs (Intel Xeon)."]}